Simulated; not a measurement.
{"title": "GaCl₃(g) → GaCl₂* + Cl*, at a threefold atom at the trench's edge and the dimer atom that it bears (bare Ga and bare As) on GaAs(001)-β2(2×4)", "sort": "dissociative adsorption", "process": "epitaxy on GaAs from the vapour, or its doping, pretreatment or contamination", "equation": "GaCl₃(g) → GaCl₂* + Cl*", "surface": "GaAs(001)-β2(2×4): two As dimers on top and one in a trench. It is clean. The site is a threefold atom at the trench's edge and the dimer atom that it bears (Ga and As), which are bare. In the equation, * marks a group on the surface.", "molecules": ["gallium trichloride"], "series": [{"series": "dissociative adsorption, as the reaction changes (crystal: GaAs; face: (001)-β2(2×4); cover of the other sites: none; at a threefold atom at the trench's edge and the dimer atom that it bears (bare Ga and bare As))", "what_changes": "the reaction", "here": "GaCl₃(g) → GaCl₂* + Cl*"}, {"series": "dissociative adsorption, as the site changes (reaction: GaCl₃(g) → GaCl₂* + Cl*; crystal: GaAs; face: (001)-β2(2×4); cover of the other sites: none)", "what_changes": "the site", "here": "at a threefold atom at the trench's edge and the dimer atom that it bears (bare Ga and bare As)"}, {"series": "dissociative adsorption, as the crystal changes (reaction: GaCl₃(g) → GaCl₂* + Cl*; face: (001)-β2(2×4); cover of the other sites: none; site: a threefold atom at the trench's edge and the dimer atom that it bears)", "what_changes": "the crystal", "here": "GaAs, at a threefold atom at the trench's edge and the dimer atom that it bears (bare Ga and bare As)"}], "method": {"slab": "The slab has 7 atomic layers, and was built at the bulk's r²SCAN+rVV10 lattice constants. Its lowest two layers are held, as is the underside's ending of H on three dangling bonds in four. The top's reconstruction and cover were chosen, and weren't tested against others. For this record DFT relaxed all but the 56 held atoms of the slab's 124 (Ga₄₄As₅₆H₂₄), in a periodic cell of 15.97 by 15.97 Å at 90° (2.55 nm²) that is 25 Å high.", "dft": "Plane-wave PAW DFT in our DFT code, with a cutoff of 510 eV (around which the plane waves fade out), the single k-point (0.25, 0.25), Gaussian smearing of 0.02 eV and a dipole correction. Each gas is one molecule in a box, at the same cutoff. Structures were converged on r²SCAN+rVV10's own forces, to 0.03 eV/Å unless a doubt says otherwise, by our optimiser, in which a learned potential only chooses the next point. Each energy is then a single point with a search for lower electronic states, magnetic ones included. The values in HSE06-D3(BJ), rev-vdW-DF2, RPBE and ωB97M-V are such single points on r²SCAN+rVV10's structures, and not those methods' own minima or saddles. RPBE has no dispersion term, so can put a state that dispersion binds, as it does a large adsorbed molecule, far too high.", "search": "Paths were searched with the potential PET-MAD (PET-MAD-S 1.6, learned from r²SCAN without spin), with D3(BJ) added. From 2 choices of reacting atoms it relaxed 112 poses with the bonds half made, tried to climb from 19 of them to saddles, and drove the bonds from 10 other starts, and found 10 paths, repeats included. The choices were of these sorts: GaCl₂ goes to the Ga atom and Cl to the As atom; GaCl₂ goes to the As atom and Cl to the Ga atom. 2 of the lowest paths were then tried in DFT. The record gives one that runs downhill from the gas if there is one, and otherwise the lowest, preferring those without side reactions. Each saddle has a negative curvature in DFT, and was followed down on both sides. A lower path, or another reaction altogether, may exist. Any barrier between the gas and the path's start wasn't searched for in DFT. For the product, DFT also began from a like step's form, with this step's elements put in and relaxed on a learned potential.", "zero_point_terms": "They are harmonic, from the vibrations of 10 atoms at and around the reacting bonds, with all the others held. Each is for r²SCAN+rVV10's own states, and needn't suit a method whose value is between others.", "warnings": "The optimiser's points go through the program's interface for dynamics, which can warn of a trajectory's energy whenever the search jumps to an unrelated structure. A real change of electronic state at a given structure shows against its single point, and is then listed as a doubt."}, "known_errors": ["This sort of step missed our check against measurements. Against 3 measured activation energies of hydrides' and HCl's sticking on Si(001) and Ge(001), with zero-point terms added and the lowest of our mechanisms for each, r²SCAN+rVV10 was off by 0.33 eV on average (98% of their mean size), and too low in each. On the same structures the error was 0.26 eV (77%) in HSE06-D3(BJ), 0.21 eV (62%) in rev-vdW-DF2, 0.19 eV (57%) in RPBE. An apparent activation energy of sticking is only a rough measure of the saddle's energy from the gas.", "In 94 random steps of this kind, a second search with two to four times the tries found a path more than 0.1 eV lower, or one with no barrier, in 6, where barriers averaged 1.0 eV. Six slower ones hadn't ended, and neither search can find a mechanism that wasn't among its routes.", "On our structures, mostly of non-metals, VASP's single points repeated 133 of r²SCAN+rVV10's barriers to 0.008 eV on average (1% of their mean size), and 159 reaction energies to 0.012 eV (1%). A finer k-mesh moved such values by under 0.01 eV on average (under 1%), and by 0.17 eV at most.", "Energies are electronic ones, extrapolated to no smearing, with no zero-point, thermal or entropy terms and no spin–orbit coupling. They hold for this slab and coverage, and the slab's size wasn't varied for this case."], "doubts": ["Some of these results are doubtful; see the notes after them."], "reacting_bonds": {"site_and_mechanism": "GaCl₂ goes to the Ga atom and Cl to the As atom", "bonds_to_break": ["Ga125–Cl126"]}, "outcome": "One saddle was found on the path.", "values": [{"quantity": "barrier"}, {"quantity": "saddle's energy from the gas"}, {"quantity": "reverse barrier, with further reactions"}, {"quantity": "adsorption energy", "definition": "The energy of the adsorbed complex less that of the reactants apart. It's negative where the gas binds, before it reacts. Only places near the reacting sites were searched.", "eV": {"r²SCAN+rVV10": -1.65, "HSE06-D3(BJ)": -1.86, "rev-vdW-DF2": -1.41, "RPBE": -0.69, "ωB97M-V": -1.68}, "agreement": "The slab's 4 methods with dispersion agree on the sign, and span 0.45 eV, or 27% of r²SCAN+rVV10's value. RPBE, without dispersion, has the same sign as r²SCAN+rVV10.", "zero_point_term_to_add_eV": {"r²SCAN+rVV10": 0.02}}, {"quantity": "reaction energy, with further reactions"}, {"quantity": "reaction energy to the lowest product found", "definition": "The same equation's energy, to the lowest product found, which DFT relaxed from a form that this or a like step had reached. This case's series take this value. Its route or site, before it relaxed: GaCl₂ goes to the As atom and Cl to the Ga atom. In it As4 is bonded to Ga125, Ga13, As6 and Ga14; Ga14 is bonded to Cl126, As31, As27 and As4; Ga125 is bonded to Cl127, Cl128, As4 and As3; Cl126 is bonded to Ga14.", "eV": {"r²SCAN+rVV10": -1.47, "HSE06-D3(BJ)": -1.73, "rev-vdW-DF2": -1.24, "RPBE": -0.39, "ωB97M-V": -1.45}, "agreement": "The slab's 4 methods with dispersion agree on the sign, and span 0.49 eV, or 33% of r²SCAN+rVV10's value. RPBE, without dispersion, has the same sign as r²SCAN+rVV10."}], "states": {"about": "All of these are r²SCAN+rVV10's, unless a key names another method. An atom's number is its place in the cell, and a bonded neighbour is any atom within about 1.3 times the sum of the covalent radii, which at a saddle can be a mere contact. Energies count from the surface before the step, with any arriving gas far away. An imaginary wavenumber is from DFT's curvature along a direction that the optimiser's model gave, so its size is a lower limit. Bader's charges are left out where their basins were doubtful, and on a slab with covalent bonds between like atoms, where their signs can mislead. Löwdin's are on another scale, and are too positive by the electrons that their orbitals miss, as their mean shows. A slab's gap and edges are those of the whole thin slab at its k-points, surface states and underside included, so they aren't the material's own. Those points omit Γ, so they can overstate even the slab's gap, and serve only to compare states. Where a molecule has no bound empty level, its LUMO is a state of its box. The dipole is the whole cell's, and is positive where its positive end is on top.", "in_order": [{"state": "the surface before the step", "is": "a minimum", "bonded_neighbours_Å": {"As4": "Ga14 2.39, Ga13 2.52, As6 2.51", "Ga14": "As4 2.39, As31 2.41, As27 2.46"}, "loewdin_charges_e": {"As4": -0.03, "Ga14": 0.23, "mean of all atoms": 0.03}, "gap_eV": {"r²SCAN+rVV10": 1.57, "HSE06-D3(BJ)": 2.01}, "band_edges_from_the_vacuum_eV": {"r²SCAN+rVV10": {"highest_filled": -5.35, "lowest_empty": -3.77}, "HSE06-D3(BJ)": {"highest_filled": -5.56, "lowest_empty": -3.55}}, "dipole_e_Å": -0.84}, {"state": "the arriving gas", "is": "a molecule of GaCl₃", "lengths_Å": {"Ga125–Cl126": 2.1}, "bonded_neighbours_Å": {"Ga125": "Cl126 2.10, Cl127 2.10, Cl128 2.10", "Cl126": "Ga125 2.10"}, "loewdin_charges_e": {"Ga125": 0.85, "Cl126": -0.21, "mean of all atoms": 0.05}, "homo_lumo_gap_eV": {"r²SCAN+rVV10": 5.66, "HSE06-D3(BJ)": 6.6}}, {"state": "the adsorbed complex", "is": "a minimum off the path, the lowest that was found with the gas whole, which may lie at another site", "energy_eV": -1.65, "lengths_Å": {"Ga125–Cl126": 2.41, "Ga125–As4": 2.43, "Cl126–Ga14": 2.36}, "bonded_neighbours_Å": {"As4": "Ga125 2.43, Ga14 2.45, Ga13 2.52, As6 2.48", "Ga14": "Cl126 2.36, As31 2.41, As4 2.45, As27 2.46", "Ga125": "Cl127 2.13, Cl128 2.15, Cl126 2.41, As4 2.43", "Cl126": "Ga14 2.36, Ga125 2.41"}, "loewdin_charges_e": {"As4": -0.01, "Ga14": 0.24, "Ga125": 0.6, "Cl126": -0.17, "mean of all atoms": 0.03}, "gap_eV": {"r²SCAN+rVV10": 1.57, "HSE06-D3(BJ)": 2.02}, "dipole_e_Å": -1.31, "other_bonds_since_the_reactants": "As4–Ga125 and Ga14–Cl126 formed"}, {"state": "the path's start", "is": "a minimum", "energy_eV": -1.49, "lengths_Å": {"Ga125–Ga14": 3.07, "Cl126–As4": 4.07, "Ga125–Cl126": 2.13}, "other_bonds_since_the_reactants": "As4–Ga125, Ga14–Cl127 and Ga17–Cl128 formed"}, {"state": "the saddle", "is": "a saddle", "energy_eV": 0.19, "lengths_Å": {"Ga125–Ga14": 2.98, "Cl126–As4": 2.34, "Ga125–Cl126": 2.75}, "angles_deg": {"Cl126–Ga125–Ga14": 118, "Ga125–Cl126–As4": 57}, "imaginary_wavenumber_per_cm": 84, "bonded_neighbours_Å": {"As4": "Cl126 2.34, Ga125 2.44, As6 2.44", "Ga14": "As27 2.53, As31 2.56, Ga13 2.62", "Ga125": "Cl127 2.14, Cl128 2.25, Cl126 2.75, As4 2.44, As31 3.00", "Cl126": "As4 2.34, Ga125 2.75"}, "loewdin_charges_e": {"As4": 0.29, "Ga14": 0.12, "Ga125": 0.49, "Cl126": -0.21, "mean of all atoms": 0.03}, "gap_eV": {"r²SCAN+rVV10": 1.34, "HSE06-D3(BJ)": 1.76}, "dipole_e_Å": -1.02, "other_bonds_since_the_reactants": "As4–Ga125, Ga13–Ga14, Ga17–Cl128 and As31–Ga125 formed, and As4–Ga13 and As4–Ga14 parted"}, {"state": "the path's end", "is": "a minimum", "energy_eV": 0.13, "lengths_Å": {"Ga125–Ga14": 2.89, "Cl126–As4": 2.23, "Ga125–Cl126": 3.32}, "bonded_neighbours_Å": {"As4": "Cl126 2.23, As6 2.46, Ga125 2.48", "Ga14": "As27 2.51, As31 2.66, Ga13 2.61", "Ga125": "Cl127 2.15, Cl128 2.29, As4 2.48, As31 2.68", "Cl126": "As4 2.23"}, "loewdin_charges_e": {"As4": 0.29, "Ga14": 0.15, "Ga125": 0.43, "Cl126": -0.22, "mean of all atoms": 0.03}, "gap_eV": {"r²SCAN+rVV10": 1.29, "HSE06-D3(BJ)": 1.7}, "dipole_e_Å": -1.16, "other_bonds_since_the_reactants": "As4–Ga125, Ga13–Ga14, Ga17–Cl128 and As31–Ga125 formed, and As4–Ga13 and As4–Ga14 parted"}]}, "structures": {"about": "Positions in Å of the reacting groups and the atoms that hold them, with the vacuum along +z. The slab is periodic in its plane, so two bonded atoms may be printed a cell apart. The minima and saddles are r²SCAN+rVV10's.", "the path's start": "As4 8.15 7.04 15.66; As6 7.93 9.51 15.56; Ga13 5.85 6.13 13.96; Ga14 9.71 6.17 13.88; Ga17 9.70 9.88 13.97; As27 10.04 3.99 12.75; As31 10.14 8.05 12.42; Ga125 10.37 7.49 16.58; Cl126 10.89 7.47 18.64; Cl127 11.61 5.93 15.39; Cl128 11.41 9.35 15.65", "the saddle": "As4 8.31 7.73 16.34; As6 8.01 10.05 15.63; Ga13 6.20 6.11 13.90; Ga14 8.82 6.04 13.77; Ga17 9.67 10.06 13.89; As27 10.03 4.04 12.82; As31 10.04 7.97 12.62; Ga125 10.61 7.62 15.55; Cl126 9.77 8.11 18.12; Cl127 12.05 6.05 15.64; Cl128 11.62 9.63 15.38", "the path's end": "As4 8.34 7.89 16.44; As6 8.00 10.18 15.64; Ga13 6.16 6.09 13.92; Ga14 8.76 5.94 13.77; Ga17 9.67 10.15 13.92; As27 10.04 4.02 12.79; As31 10.04 7.99 12.67; Ga125 10.52 7.66 15.29; Cl126 9.41 8.38 18.33; Cl127 11.95 6.08 15.54; Cl128 11.60 9.68 15.37"}, "notes_on_the_results": {"doubts": ["At the path's end both halves lie nearest to As4, for the atoms' sizes. So one hasn't wholly moved to its own site, and the way on to there wasn't calculated.", "By the path's end, As4–Ga125 formed too. The equation doesn't show that, and the energies include it."]}, "run_times": ["relaxations with the learned potential PET-MAD and D3(BJ) (124 atoms): 31 s on 8 vCPUs (AMD EPYC).", "search for the step's paths with the learned potential PET-MAD and D3(BJ) (128 atoms): 3,827 s on 16 vCPUs (AMD EPYC).", "r²SCAN+rVV10 relaxation in our DFT code, with the learned potential PET-MAD choosing the steps, 6 runs (124 to 128 atoms): 70 to 493 s each on 16 vCPUs (AMD EPYC, AMD EPYC 9755, Intel Xeon).", "r²SCAN+rVV10 single point in our DFT code, with a search for lower electronic states, 9 runs (124 to 128 atoms): 188 to 676 s each on 16 vCPUs (AMD EPYC, AMD EPYC 9755, Intel Xeon).", "r²SCAN+rVV10 relaxation of a molecule in our DFT code, with the learned potential PET-MAD choosing the steps (4 atoms): 15 s on 8 vCPUs (AMD EPYC).", "r²SCAN+rVV10 single point of a molecule in our DFT code, with a search for lower electronic states (4 atoms): 17 s on 8 vCPUs (AMD EPYC).", "r²SCAN+rVV10 search for saddles and their ends in our DFT code, with the learned potential PET-MAD choosing the steps (128 atoms): 1,712 s on 16 vCPUs (Intel Xeon).", "rev-vdW-DF2 single point in our DFT code, with a search for lower electronic states, 2 runs (124 to 128 atoms): 120 to 353 s each on 16 vCPUs (AMD EPYC, AMD EPYC 9755).", "RPBE single point in our DFT code, with a search for lower electronic states, 2 runs (124 to 128 atoms): 113 to 283 s each on 16 vCPUs (AMD EPYC, AMD EPYC 9755).", "HSE06-D3(BJ) single point in our DFT code, with a search for lower electronic states (128 atoms): 35 s on one H100.", "ωB97M-V single point in our DFT code, with a search for lower electronic states, 2 runs (124 to 128 atoms): 101 to 102 s each on one H100.", "rev-vdW-DF2 single point of a molecule in our DFT code, with a search for lower electronic states (4 atoms): 13 s on 8 vCPUs (AMD EPYC).", "RPBE single point of a molecule in our DFT code, with a search for lower electronic states (4 atoms): 8 s on 8 vCPUs (AMD EPYC).", "HSE06-D3(BJ) single point of a molecule in our DFT code, with a search for lower electronic states (4 atoms): 15 s on 8 vCPUs (AMD EPYC).", "ωB97M-V single point of a molecule in our DFT code, with a search for lower electronic states (4 atoms): 29 s on 8 vCPUs (AMD EPYC).", "HSE06-D3(BJ) single point in our DFT code, with a search for lower electronic states (124 atoms): 36 s on one H200.", "rev-vdW-DF2 single points on 3 structures in our DFT code, with a search for lower electronic states (128 atoms): 613 s on 16 vCPUs (AMD EPYC).", "RPBE single points on 3 structures in our DFT code, with a search for lower electronic states (128 atoms): 604 s on 16 vCPUs (AMD EPYC).", "a run of our DFT code that needed more memory, 2 runs (128 atoms): 715 to 1,138 s each on 16 vCPUs (AMD EPYC, Intel Xeon).", "HSE06-D3(BJ) single points on 3 structures in our DFT code, with a search for lower electronic states (128 atoms): 4,635 s on 32 vCPUs (AMD EPYC 9755).", "ωB97M-V single points on 3 structures in our DFT code, with a search for lower electronic states (128 atoms): 15,140 s on 32 vCPUs (AMD EPYC 9755).", "r²SCAN+rVV10 force constants by finite differences in our DFT code, 4 runs (124 to 128 atoms): 1,330 to 4,490 s each on 16 vCPUs (AMD EPYC, Intel Xeon).", "r²SCAN+rVV10 force constants by finite differences in our DFT code (4 atoms): 50 s on 8 vCPUs (AMD EPYC).", "search for the lowest product with the learned potential PET-MAD and D3(BJ) (128 atoms): 317 s on 16 vCPUs (AMD EPYC)."]}